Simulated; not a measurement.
{"formula": "CsGeI3", "space_group": "R3m", "property": "spin–orbit splittings at the band edges", "method": {"name": "r²SCAN with spin–orbit coupling", "program": "dft", "known_error": "In our tests on 11 semiconductors with no atom heavier than tellurium, r²SCAN's split-off energies were typically 5% under the measured ones (in Carrier and Wei, arXiv:cond-mat/0403409), while its gaps are usually too narrow, and its spin splittings have had only one test against measurement (Sakano et al., arXiv:1205.3005)."}, "notes": ["The bands, and so the gap, were made self-consistent with spin–orbit coupling, with no atom moved.", "Coordinates of k are in the reciprocal axes of the conventional cell."], "caution": "Some of these results are doubtful; see the notes after them.", "values": {"r²SCAN_gap_without_the_coupling_eV": 0.84, "r²SCAN_gap_with_the_coupling_eV": 0.73, "valence_top_at": "zone-boundary point k = (0, 0, 1.5)", "conduction_bottom_at": "near k = (0.02, 0.96, 0.5)", "valence_spin_splitting_meV": 0, "valence_spin_splitting_coefficient_α_eV_Å": 0.08, "conduction_spin_splitting_meV": 46, "conduction_spin_splitting_coefficient_α_eV_Å": 0.88}, "measured": ["The measured band gap is 1.61 eV, at room temperature, from the absorption edge, on a powder, taken here to be of the form with space group R3m (Morana et al., Chemistry of Materials, 2026).", "A measured gap includes the effects of vibrations and of spin–orbit coupling, which usually narrow it, and an optical one is lower again by the exciton's binding. Where the gap is indirect, a value that isn't said to be direct or indirect may be the lowest direct gap.", "Measured: band gap 1.6 eV."], "structure": {"cell": {"a": 8.323, "c": 10.508}, "sites": [["Cs", "3a", 0, 0, 0], ["Ge", "3a", 0, 0, 0.4681], ["I", "9b", 0.1657, 0.8343, 0.3367]], "relaxed_in": "r²SCAN+rVV10", "starting_structure": "a measured one from the Crystallography Open Database"}, "ground_state": {"method": "r²SCAN+rVV10", "program": "dft", "energy_above_hull_meV_per_atom": 0, "magnetic_order": "none"}, "notes_on_the_results": {"notes": ["Without the coupling, the conduction edge at the zone-boundary point k = (0, 0, 1.5) has three levels within 293 meV. With it, the second pair of levels there lies 283 meV higher than the first, and the third 345 meV higher. The closest fit to one threefold level has a split-off energy of 116 meV. That doesn't count as a value, since unrelated levels can fit an energy so far under their spread by chance.", "Without the coupling, the valence edge isn't a threefold level that lies clear of the other bands, so it gets no split-off energy.", "Spins at the valence edge: the band's two branches lie within 1 meV of each other. Near the zone-boundary point k = (0, 0, 1.5) they part by 2αk, with a linear coefficient α of 0.08 eV Å across [0 0 1] and next to nothing along it. The spins circle round the point at right angles to k, in Rashba's pattern. Their component along any one axis makes up at most 50% of their squared length, with each direction of k weighted by its splitting squared. Rashba's pattern makes up 100% of the spins' squared length, with the same weights.", "Spins at the conduction edge: the band's two branches lie 46 meV apart. The edge lies 0.031 Å⁻¹ from the zone-boundary point k = (0, 0, 1.5), where time reversal makes them meet, and 15 meV lower than the band there. Near that point they part by 2αk, with a linear coefficient α of 0.88 eV Å across [0 0 1] and next to nothing along it. The spins circle round the point at right angles to k, in Rashba's pattern. Their component along any one axis makes up at most 50% of their squared length, with each direction of k weighted by its splitting squared. Rashba's pattern makes up 100% of the spins' squared length, with the same weights.", "The remaining notes are on the crystal's structure and ground state.", "At its size, the gap in r²SCAN+rVV10 is typically 20 to 40% too narrow, by our tests, and can be under half the real one."]}, "run_times": {"this_property": ["r²SCAN single point, 2 runs (5 atoms): 9 s (54 k-points) and 13 s (196 k-points) on 4 vCPUs (AMD EPYC).", "r²SCAN single point with band energies, 3 runs (5 atoms, 108 k-points): from 11 s (bands at 4 k-points) to 21 s (bands at 101 k-points) on 4 vCPUs (AMD EPYC), summing to 43 s.", "r²SCAN+SOC single point with band energies (5 atoms, 80 k-points, with a search for the band edges over many further k-points): 19 s on 16 vCPUs (AMD EPYC).", "Together these used 9.4 vCPU-minutes."]}}